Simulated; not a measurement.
{"material": "amorphous In₁₄Te₈₆", "nominal_atomic_percent": {"In": 14.0, "Te": 86.0}, "how_its_cells_were_made": "A learned potential (a NEP) cooled 6 melts of about 100 atoms (starting temperature 1200 K) at 0.7 K/ps, under 0.3 GPa, and another, PET-MAD, annealed them. VASP, in r²SCAN+rVV10 without spin, then relaxed each glass's atoms and volume at 0 K. The melts were cooled under a load, which was chosen to bring six trial glasses near their measured densities. So fast a quench leaves more disorder than a real glass has, and the composition may really crystallise or unmix.", "cell": "Number 4 of 6. One cell's values scatter about the glass's.", "atoms_in_the_cell": {"In": 14, "Te": 86}, "structure": {"method": "A learned potential's quench, last relaxed in r²SCAN+rVV10 by our DFT code.", "cubic_cell_side_angstrom": 15.39, "positions_angstrom": {"In": [[8.31, 5.04, 11.77], [1.54, 5.97, 3.55], [4.18, 1.49, 10.55], [10.4, 0.85, 6.76], [10.74, 12.15, 1.61], [15.01, 7.54, 6.87], [14.09, 13.69, 15.05], [7.12, 13.46, 11.41], [2.69, 6.48, 9.69], [11.84, 0.07, 3.1], [13.11, 6.16, 3.13], [3.73, 8.68, 5.37], [5.72, 6.17, 3.15], [10.88, 8.2, 0.96]], "Te": [[4.37, 14.39, 11.95], [1.63, 10.99, 9.71], [5.4, 1.12, 14.14], [14.89, 3.88, 3.39], [3.77, 5.65, 5.21], [10.79, 5.35, 1.63], [0.84, 14.45, 8.99], [12.54, 6.36, 5.91], [12.41, 12.6, 10.26], [12.38, 11.51, 14.83], [13.5, 8.59, 1.85], [9.46, 14.68, 1.67], [10.2, 7.97, 13.59], [0.43, 10.3, 13.76], [6.07, 11.32, 9.83], [1.88, 6.17, 0.79], [5.36, 15.15, 2.98], [6.01, 1.26, 8.46], [6.46, 7.1, 11.2], [8.21, 4.66, 14.57], [3.32, 11.48, 6.02], [10.59, 8.09, 8.22], [13.42, 0.81, 0.85], [2.85, 9.03, 13.82], [0.41, 1.38, 12.97], [8.39, 2.86, 3.1], [13.59, 11.03, 6.73], [9.49, 13.93, 5.43], [8.26, 2.38, 10.73], [3.11, 12.88, 0.87], [14.15, 0.74, 5.69], [0.8, 5.33, 8.07], [11.01, 10.01, 6.04], [11.69, 3.83, 9.13], [1.4, 13.64, 14.16], [0.83, 8.58, 4.56], [6.47, 12.63, 3.25], [9.25, 9.8, 9.92], [9.25, 3.25, 7.87], [2.54, 2.62, 6.98], [7.9, 9.12, 4.76], [7.6, 8.83, 13.75], [14.12, 14.7, 12.22], [6.42, 6.63, 15.13], [8.95, 10.01, 1.91], [14.89, 12.23, 2.42], [3.83, 12.94, 9.45], [12.68, 5.03, 14.87], [0.95, 14.31, 5.93], [1.47, 1.7, 9.48], [14.24, 9.37, 8.87], [11.05, 14.91, 10.91], [6.83, 5.88, 7.08], [10.96, 2.46, 4.35], [6.62, 1.5, 4.78], [14.38, 3.73, 12.12], [14.21, 7.98, 13.74], [10.83, 0.94, 14.99], [2.61, 8.99, 1.42], [1.67, 5.29, 12.14], [11.66, 3.13, 13.11], [5.09, 8.99, 2.75], [8.03, 0.91, 13.13], [4.88, 11.54, 14.58], [4.52, 3.34, 12.62], [11.16, 10.69, 11.8], [9.58, 12.15, 7.65], [13.8, 3.75, 6.16], [3.56, 2.64, 2.99], [10.78, 6.02, 10.57], [8.75, 14.54, 9.28], [8.68, 12.41, 13.52], [6.78, 13.5, 15.26], [14.86, 6.95, 11.3], [4.07, 0.34, 6.69], [5.28, 5.22, 9.4], [5.59, 3.87, 1.53], [2.28, 1.66, 0.78], [6.24, 8.59, 7.15], [5.98, 12.15, 5.96], [3.35, 9.08, 10.66], [0.84, 14.56, 3.0], [12.5, 12.76, 3.87], [8.37, 6.37, 4.25], [12.81, 0.37, 8.16], [0.43, 3.68, 0.4]]}}, "density": {"method": "The volume that VASP's r²SCAN+rVV10 gave after the learned potential's quench.", "known_error": "It was about 4% under the measured density in 32 chalcogenide glasses and films.", "g_per_cm3": 5.73}, "thermal_conductivity": {"method": "Calculated by the harmonic theory of Allen and Feldman, in r²SCAN+rVV10 without spin, by our plane-wave PAW DFT code. That relaxed the cell's atoms again at its volume, to 0.003 eV/Å, and found its force constants by perturbation theory, at 300 eV and Γ. They were interpolated to 4×4×4 wavevectors, with the long-ranged forces of the Born charges. A mode's diffusivity sums its couplings to the others by the heat flux, and we gave that sum's delta function a Gaussian's standard deviation of 0.26 meV, which is four spacings of the lower half of the modes. The modes have Bose–Einstein statistics, and the structure is frozen at every temperature. Anharmonicity, the long free paths of sound waves, any electrons' heat and a film's interfaces are left out.", "known_error": "It usually reads low, and it failed its check on changes. For about 35 chalcogenide glasses and films at room temperature, it gave a median of about 0.75 of the measured value, and 0.6 to 1.15 for eight in ten. Most bulk selenides read about 0.7, as did Ge₂Sb₂Te₅, the best-measured film, while one laboratory's films and two Te-rich glasses mostly read high. It followed the changes among bulk Ge–Ga–Se glasses, but among like tellurides it did worse than assuming none. Other temperatures are unchecked, and many such glasses soften or crystallise below 600 K.", "at_300_k_w_per_m_k": 0.132, "along_x_y_and_z_at_300_k_w_per_m_k": [0.13, 0.134, 0.131], "by_temperature_w_per_m_k": {"100 K": 0.124, "150 K": 0.129, "200 K": 0.13, "250 K": 0.131, "300 K": 0.132, "400 K": 0.132, "500 K": 0.132, "600 K": 0.132}}, "dielectric_response": {"method": "Perturbation theory in r²SCAN+rVV10 by our DFT code, on one shifted k-point, with the ions' part from the harmonic modes at Γ. One soft mode can dominate that part in a cell.", "known_error": "These weren't checked against measurements, and defect levels in a quenched cell's gap can inflate them. In 99 chalcogenide cells the electronic constant was a median 6% above that of a method in VASP, and the static one 9%. In this cell, the program warned that the k-points may be too few for this response.", "electronic_dielectric_constant": 17.5, "static_dielectric_constant": 42.3, "mean_born_charges_e": {"In": 2.97, "Te": -0.48}}, "run_times": ["r²SCAN+rVV10 relaxation, perturbation theory with a field and Allen–Feldman sums in our DFT code (100 atoms): 3,561 s on 16 vCPUs (AMD EPYC)."]}